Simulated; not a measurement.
{"formula": "CaCd3Cl8", "space_group": "R-3m", "property": "relaxed structure and formation energy", "method": {"name": "r²SCAN+rVV10", "program": "dft", "known_error": "On layered crystals in our tests, it missed measured formation enthalpies by 0.08 eV per atom and volumes by 1.9% on average. Its competing phases and elements may have used any of our builds. Put on one zero, their energies agreed within 0.13 meV per atom in nine of ten, but about one magnetic run in fifty ended in another state."}, "notes": ["A learned potential took the relaxation's first steps, and DFT finished it. No distortion of lower symmetry was looked for, except any that an order of spins or orbitals brings, so the crystal may be unstable against one.", "The hull is built from a list of measured and predicted phases of these elements, in the same method. Most of those were relaxed by a learned potential and then loosely by DFT, which in a few left the potential's cell as it was.", "A label such as Cl1 counts that element's sites, in the structure's order.", "The formation energy is relative to fcc Ca, hcp Cd and Cl₂ molecules.", "Our list of phases has no other structure of this formula, so none was compared.", "The gap of a halide in r²SCAN+rVV10 is typically 25 to 35% too narrow, by our tests."], "structure": {"cell": {"a": 7.777, "c": 17.417}, "sites": [["Ca", "3a", 0, 0, 0], ["Cd", "9e", 0.5, 0, 0], ["Cl", "6c", 0, 0, 0.2514], ["Cl", "18h", 0.1617, 0.8383, 0.5842]], "relaxed_in": "r²SCAN+rVV10", "before_relaxation": {"source": "a calculated one from the Alexandria database", "space_group": "R-3m", "cell": {"a": 7.908, "c": 19.028}, "sites": [["Ca", "3a", 0, 0, 0], ["Cd", "9e", 0.5, 0, 0], ["Cl", "6c", 0, 0, 0.2581], ["Cl", "18h", 0.1622, 0.8378, 0.5908]]}}, "values": {"formation_energy_eV_per_atom": -1.758, "energy_above_hull_meV_per_atom": 16, "cohesive_energy_eV_per_atom": 3.15, "band_gap_eV": 4.18, "gap_is_direct": true, "least_direct_gap_eV": 4.18, "density_g_per_cm3": 3.61, "volume_Å3_per_atom": 25.34, "magnetic_order": "none", "dimensions_of_bonding": 2, "is_polar": false, "nearest_neighbours_Å": {"Cd–Cl": 2.64, "Ca–Cl": 2.72}, "neighbours": {"Ca": "6 Cl at 2.72 Å [CaCl₆ octahedron, angles 85 to 95°]", "Cd": "6 Cl (4 at 2.64 and 2 at 2.66 Å) [CdCl₆ octahedron, angles 86 to 94°]", "Cl1": "3 Cd at 2.66 Å", "Cl2": "2 Cd at 2.64 Å and 1 Ca at 2.72 Å"}, "shortest_distances_of_other_pairs_Å": {"Ca–Cd": 3.89, "Cd–Cd": 3.89}, "lowest_mixture_of_other_formulas": [{"formula": "CdCl2", "space_group": "R-3m", "share_of_atoms": 0.75, "formation_energy_eV_per_atom": -1.429, "structure_is_from": "the Materials Project"}, {"formula": "CaCl2", "space_group": "Pbca", "share_of_atoms": 0.25, "formation_energy_eV_per_atom": -2.808, "structure_is_by_analogy": true}], "energy_above_that_mixture_meV_per_atom": 16}, "notes_on_the_results": {"notes": ["Through its 6 Cl, Ca shares edges with 6 Cd. Through its 6 Cl, Cd shares edges with 2 Ca and 4 Cd.", "The strongest bonds, judged by their lengths, form layers, and the shortest contact between those is Cl–Cl at 3.65 Å.", "The CaCl₂ in the mixture lies 10 meV per atom below a measured form, which is in space group Pnnm (COD 1011280).", "No moments survive from a start with parallel spins.", "The band gap is direct, at Γ."]}, "run_times": {"relaxation_and_ground_state": ["The learned potential PET-MAD, first guess at the structure, which DFT may not use (12 atoms): 10 s on 4 vCPUs (AMD EPYC).", "r²SCAN+rVV10 single point (12 atoms, 3×3×3 k-mesh, spin-polarised): 10 s on 4 vCPUs (Intel Xeon).", "r²SCAN+rVV10 relaxation (12 atoms, 3×3×3 k-mesh, 6 steps): 8 s on 4 vCPUs (AMD EPYC).", "r²SCAN+rVV10 relaxation (12 atoms, 5×5×5 k-mesh, 2 steps): 9 s on 16 vCPUs (Intel Xeon).", "r²SCAN+rVV10 single point with band energies (12 atoms, 3×3×3 k-mesh, bands at 49 k-points): 6 s on 16 vCPUs (Intel Xeon).", "r²SCAN+rVV10 single point with band energies (12 atoms, 3×3×3 k-mesh, bands at 10 k-points): 7 s on 4 vCPUs (AMD EPYC).", "Together these used 6.3 vCPU-minutes."]}}